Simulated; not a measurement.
{"formula": "Hg2CdTe3", "space_group": "Cc", "property": "band gap", "method": {"name": "HSE06, without phonons or spin–orbit coupling, but for the values that name the coupling", "program": "dft"}, "notes": ["The change that spin–orbit coupling makes to the gap is from HSE06 made self-consistent with it.", "The gap with the coupling is the one to compare with measurement.", "In our tests on 16 gaps under 4 eV, HSE06 with the coupling was 0.2 eV narrower than measured on average, and it can be 1 eV narrower in an ionic crystal."], "caution": "Some of these results are doubtful; see the notes after them.", "structure": {"cell": {"a": 7.987, "b": 13.836, "c": 7.992, "beta": 109.48}, "sites": [["Hg", "4a", 0, 0.0832, 0], ["Hg", "4a", 0.0005, 0.25, 0.5005], ["Cd", "4a", -0.0003, 0.4166, 0.9997], ["Te", "4a", 0.3745, 0.4165, 0.1249], ["Te", "4a", 0.3755, 0.0829, 0.1256], ["Te", "4a", 0.3757, 0.2498, 0.6253]], "relaxed_in": "r²SCAN+rVV10", "starting_structure": "a calculated one from the Alexandria database"}, "values": {"band_gap_eV": 0.48, "gap_type": "direct", "valence_top_at": "Γ", "conduction_bottom_at": "Γ", "least_direct_gap_eV": 0.48, "band_gap_with_spin_orbit_eV": 0.17, "least_direct_gap_with_spin_orbit_eV": 0.17}, "ground_state": {"method": "r²SCAN+rVV10", "program": "dft", "energy_above_hull_meV_per_atom": 4, "band_gap_eV": 0.06, "band_gap_with_spin_orbit_eV": 0.0, "magnetic_order": "none"}, "notes_on_the_results": {"notes": ["In so narrow a gap the coupling may have inverted the bands, which this calculation doesn't check."], "on_the_method": {"known_error": "In our tests on 27 semiconductors to which it gave under 1 eV, HSE06 missed the measured gap by 0.2 eV on average."}}, "run_times": {"this_property": ["HSE06 single point (12 atoms, 36 k-points): 26 s on 32 vCPUs (AMD EPYC).", "HSE06 single point, 2 runs (12 atoms): 22 s (12 k-points) and 34 s (3×3×3 k-mesh) on 16 vCPUs (AMD EPYC).", "HSE06 single point with band energies (12 atoms, 36 k-points, bands at 5 k-points): 62 s on 32 vCPUs (Intel Xeon).", "HSE06 single point with band energies, 2 runs (12 atoms, bands at 5 k-points): 46 s (12 k-points) and 59 s (3×3×3 k-mesh) on 16 vCPUs (AMD EPYC).", "HSE06+SOC single point (12 atoms, 3×3×3 k-mesh): 3.5 min on 32 vCPUs (Intel Xeon).", "HSE06+SOC single point with band energies, 2 runs (12 atoms, 3×3×3 k-mesh, bands at 5 k-points): 8.5 to 15 min each on 16 vCPUs.", "Together these used 9.7 vCPU-hours."]}}